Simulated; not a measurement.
{"formula": "Y2Mg3Fe2", "space_group": "Cmmm", "property": "relaxed structure and formation energy", "method": {"name": "r²SCAN", "program": "dft", "known_error": "On magnetic metals in our tests, it missed measured formation enthalpies by 0.08 eV per atom and volumes by 2% on average. Its competing phases and elements may have used any of our builds. Put on one zero, their energies agreed within 0.13 meV per atom in nine of ten, but about one magnetic run in fifty ended in another state."}, "notes": ["A learned potential took the relaxation's first steps, and DFT finished it. No distortion of lower symmetry was looked for, except any that an order of spins or orbitals brings, so the crystal may be unstable against one.", "The hull is built from a list of measured and predicted phases of these elements, in the same method. Most of those were relaxed by a learned potential and then loosely by DFT, which in a few left the potential's cell as it was.", "In our tests the cohesive energies of 22 transition metals missed by 0.4 eV per atom on average, and a compound carries its elements' errors in proportion.", "The states at the Fermi level are averaged over about 0.1 eV.", "A label such as Mg1 counts that element's sites, in the structure's order.", "The formation energy is relative to hcp Y (ferromagnetic in r²SCAN, unlike the real metal; the moments lower that metal by about 40 meV per Y atom), hcp Mg and ferromagnetic bcc Fe.", "Our list of phases has no other structure of this formula, so none was compared.", "r²SCAN puts the magnetic metals Cr, Fe and Co too low in energy beside many of their compounds, so one that has been made can seem unstable, most of all where that element is among its competing phases. In our tests, the formation energies of CoSb, Co₂P, Zr₂Co, HfCo₂, FeGe, FeSi and Cr₃Si lay about 0.1 to 0.2 eV per atom above measured ones, but those of Pt's alloys with Cr or Fe (CrPt₃, FePt, FePt₃ and Fe₃Pt) lay about as far below.", "r²SCAN can give a metal moments that are too large, or that the real one lacks, and can choose the wrong order."], "structure": {"cell": {"a": 4.016, "b": 21.41, "c": 3.674}, "sites": [["Y", "4i", 0, 0.1721, 0], ["Mg", "2a", 0, 0, 0], ["Mg", "4j", 0, 0.4212, 0.5], ["Fe", "4j", 0, 0.2806, 0.5]], "relaxed_in": "r²SCAN", "before_relaxation": {"source": "a calculated one from the Open Quantum Materials Database", "space_group": "Cmmm", "cell": {"a": 3.921, "b": 21.049, "c": 3.698}, "sites": [["Y", "4i", 0, 0.1731, 0], ["Mg", "2a", 0, 0, 0], ["Mg", "4j", 0, 0.4205, 0.5], ["Fe", "4j", 0, 0.2807, 0.5]]}}, "values": {"formation_energy_eV_per_atom": 0.035, "energy_above_hull_meV_per_atom": 113, "cohesive_energy_eV_per_atom": 3.21, "band_gap_eV": 0.0, "states_at_fermi_level_per_eV_per_atom": 0.58, "unenhanced_sommerfeld_coefficient_mJ_per_K2_per_mol_of_atoms": 1.38, "density_g_per_cm3": 3.81, "volume_Å3_per_atom": 22.56, "magnetic_order": "antiferromagnetic", "kind_of_order_is_decided_in_this_method": true, "net_moment_μB_per_formula_unit": 0.0, "dimensions_of_bonding": 3, "is_polar": false, "nearest_neighbours_Å": {"Fe–Fe": 2.4, "Y–Fe": 2.9, "Mg–Fe": 3.01, "Mg–Mg": 3.2}, "neighbours": {"Y": "6 Fe (4 at 2.90 and 2 at 2.96 Å), 5 Mg (4 at 3.38 and 1 at 3.68 Å) and 2 Y at 3.67 Å", "Mg1": "10 Mg (8 at 3.20 and 2 at 3.67 Å) and 2 Y at 3.68 Å", "Mg2": "1 Fe at 3.01 Å, 7 Mg (4 at 3.20, 1 at 3.38 and 2 at 3.67 Å) and 4 Y at 3.38 Å", "Fe": "2 Fe at 2.40 Å (114° apart), 6 Y (4 at 2.90 and 2 at 2.96 Å) and 1 Mg at 3.01 Å"}, "lowest_mixture_of_other_formulas": [{"formula": "YMg2", "space_group": "P6_3/mmc", "share_of_atoms": 0.429, "formation_energy_eV_per_atom": -0.108, "structure_is_from": "the Materials Project"}, {"formula": "YMg", "space_group": "Pm-3m", "share_of_atoms": 0.286, "formation_energy_eV_per_atom": -0.112, "structure_is_from": "the Materials Project"}, {"formula": "Fe", "share_of_atoms": 0.286}], "energy_above_that_mixture_meV_per_atom": 113}, "run_times": {"relaxation_and_ground_state": ["The learned potential PET-OMat, first guess at the structure, which DFT may not use (7 atoms): 11 s on 4 vCPUs (AMD EPYC).", "r²SCAN single point, 10 runs: from 9 s (7 atoms, 60 k-points, spin-polarised) to 27 s (14 atoms, 100 k-points, spin-polarised, light settings) on 4 vCPUs (AMD EPYC), summing to 3.1 min.", "r²SCAN single point, 13 runs (spin-polarised): from 8 s (14 atoms, 135 k-points, light settings) to 28 s (28 atoms, 80 k-points, light settings) on 16 vCPUs (AMD EPYC), summing to 3.1 min.", "r²SCAN relaxation, 5 runs (spin-polarised): from 16 s (7 atoms, 240 k-points, 7 steps) to 41 s (14 atoms, 135 k-points, 9 steps) on 16 vCPUs (AMD EPYC), summing to 2.2 min.", "r²SCAN single point with band energies (14 atoms, 288 k-points, bands at 154 k-points, spin-polarised): 28 s on 16 vCPUs (AMD EPYC).", "Together these used 1.8 vCPU-hours."]}}